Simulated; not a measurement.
{"material": "amorphous Al₆₀Zr₂₆Mg₁₄ oxide", "nominal_atomic_percent": {"Al": 23.44, "Mg": 5.47, "O": 60.94, "Zr": 10.16}, "how_its_cells_were_made": "The learned potential PET-MAD-S 1.6 cooled 6 melts of about 101 atoms (starting temperature 3500 to 4000 K) at 76 to 89 K/ps, with its pressure corrected to DFT's, to 45% of their starting temperature, and then to 300 K in a few ps. VASP, in r²SCAN+rVV10 without spin, then relaxed each glass's atoms and volume at 0 K. Springs kept the hot anions from pairing. So fast a quench leaves more disorder than a real glass has, and the composition may really crystallise or unmix.", "cell": "Number 6 of 6. One cell's values scatter about the glass's.", "atoms_in_the_cell": {"Al": 24, "Mg": 5, "O": 61, "Zr": 10}, "structure": {"method": "A learned potential's quench, last relaxed in r²SCAN+rVV10 by our DFT code.", "cubic_cell_side_angstrom": 10.275, "positions_angstrom": {"Al": [[10.22, 5.84, 8.66], [8.44, 2.38, 5.28], [8.71, 1.13, 0.5], [8.47, 8.23, 0.62], [7.52, 6.32, 9.38], [5.79, 0.94, 2.48], [2.29, 7.26, 7.1], [3.28, 0.96, 3.98], [6.56, 3.33, 0.21], [2.89, 0.09, 6.39], [2.78, 3.47, 5.77], [7.61, 3.86, 3.19], [7.46, 5.29, 6.84], [2.35, 6.84, 10.2], [1.37, 1.53, 9.02], [6.59, 8.93, 5.36], [10.19, 8.99, 9.18], [10.15, 0.53, 6.41], [3.98, 2.32, 8.41], [4.71, 3.44, 2.63], [4.7, 5.87, 5.32], [3.22, 9.62, 9.02], [2.14, 4.11, 0.43], [1.25, 8.56, 4.58]], "Mg": [[8.63, 8.15, 6.93], [0.42, 2.19, 3.13], [5.15, 8.77, 0.52], [5.42, 2.82, 5.46], [8.92, 7.26, 3.88]], "O": [[5.69, 7.46, 4.93], [5.36, 1.61, 7.13], [7.02, 2.55, 4.3], [5.03, 7.31, 1.94], [0.42, 4.82, 7.28], [6.38, 10.03, 3.98], [3.26, 5.4, 9.69], [8.59, 6.32, 0.66], [6.33, 5.16, 0.06], [3.37, 4.19, 1.85], [1.31, 9.99, 5.61], [2.88, 1.76, 5.52], [1.71, 6.14, 1.41], [0.05, 8.36, 0.62], [5.97, 4.63, 2.9], [2.56, 2.66, 9.71], [7.58, 2.09, 9.55], [9.08, 7.32, 8.71], [10.06, 1.95, 9.79], [3.02, 8.84, 7.42], [3.25, 8.33, 10.27], [9.86, 0.7, 1.9], [3.71, 6.22, 6.84], [5.59, 2.46, 1.42], [7.42, 0.69, 1.78], [8.32, 8.77, 5.04], [0.57, 1.92, 7.38], [4.97, 10.17, 9.32], [0.99, 3.64, 1.91], [9.32, 3.5, 3.94], [6.8, 7.77, 0.02], [7.94, 8.22, 2.34], [6.44, 6.32, 7.96], [2.92, 0.91, 8.03], [8.14, 5.62, 3.15], [9.94, 9.48, 7.52], [9.51, 1.06, 4.75], [5.91, 4.72, 6.16], [2.35, 8.58, 3.15], [8.59, 9.81, 9.88], [3.52, 6.59, 4.13], [4.67, 1.92, 3.59], [1.37, 7.08, 8.67], [0.43, 4.75, 9.98], [8.57, 6.38, 5.94], [1.97, 0.98, 2.85], [1.49, 4.05, 4.78], [8.14, 3.59, 1.45], [6.81, 9.21, 7.08], [8.5, 3.84, 6.29], [8.4, 4.89, 8.53], [10.25, 8.87, 3.39], [3.86, 9.83, 4.96], [3.54, 3.66, 7.32], [3.99, 4.2, 4.62], [0.3, 5.98, 3.51], [1.45, 10.11, 9.71], [5.28, 3.29, 9.13], [1.17, 7.21, 5.73], [8.34, 1.47, 6.97], [4.6, 9.95, 2.07]], "Zr": [[8.46, 10.03, 3.33], [4.75, 5.13, 8.36], [2.31, 5.29, 3.22], [6.68, 6.28, 1.79], [9.21, 2.97, 8.24], [4.4, 8.41, 3.49], [9.81, 5.01, 1.7], [10.07, 5.03, 5.39], [6.59, 0.54, 8.21], [1.23, 9.63, 1.77]]}}, "density": {"method": "The volume that VASP's r²SCAN+rVV10 gave after the learned potential's quench.", "known_error": "It was 4% from the measured density (root mean square) in 45 oxide glasses and dense films.", "g_per_cm3": 4.07}, "thermal_conductivity": {"method": "Calculated by the harmonic theory of Allen and Feldman, in r²SCAN+rVV10 without spin, by our plane-wave PAW DFT code. That relaxed the cell's atoms again at its volume, to 0.003 eV/Å, and found its force constants by perturbation theory, at 500 eV and Γ. They were interpolated to 4×4×4 wavevectors, with the long-ranged forces of the Born charges. A mode's diffusivity sums its couplings to the others by the heat flux, and we gave that sum's delta function a Gaussian's standard deviation of 1.4 meV, which is four spacings of the lower half of the modes. The modes have Bose–Einstein statistics, and the structure is frozen at every temperature. Anharmonicity, the long free paths of sound waves, any electrons' heat and a film's interfaces are left out.", "known_error": "It usually reads low, and it failed its check on films. For about 55 bulk oxide glasses at room temperature, it gave a median 0.8 of the measured value, and 0.65 to 1.1 for eight in ten. About a quarter of those were measured as diffusivities, which we multiplied by our own heat capacities. For 19 oxide and nitride films the median was 0.8 too, but that range was 0.5 to 1.6, and it predicted the changes between one laboratory's films no better than assuming none. In–Zn and In–Ga–Zn oxides read 0.45 to 0.75, and no oxide of Hf or Zr could be checked. Other temperatures are nearly unchecked, and the cold values can be much lower still, as Si₃N₄'s was at 100 K.", "at_300_k_w_per_m_k": 1.25, "along_x_y_and_z_at_300_k_w_per_m_k": [1.2, 1.26, 1.28], "by_temperature_w_per_m_k": {"100 K": 0.489, "150 K": 0.76, "200 K": 0.973, "250 K": 1.13, "300 K": 1.25, "400 K": 1.39, "500 K": 1.48, "600 K": 1.53}}, "dielectric_response": {"method": "Perturbation theory in r²SCAN+rVV10 by our DFT code, on a shifted 2×2×2 mesh, with the ions' part from the harmonic modes at Γ. One soft mode can dominate that part in a cell.", "known_error": "These weren't themselves checked against measurements. In 356 oxide cells both constants were a median 2% above those of a method in VASP, whose static constant erred by about 25% against measured oxides. That one was 1.6 to 1.8 times too high for five of nine films with much La or Zr, and only 0.4 to 0.6 of the four highest measured constants, those of Nb₂O₅, SrTa₂O₆, LaLuO₃ and a bismuth borate.", "electronic_dielectric_constant": 3.45, "static_dielectric_constant": 13.9, "mean_born_charges_e": {"Al": 2.89, "Mg": 2.13, "O": -2.07, "Zr": 4.66}}, "run_times": ["r²SCAN+rVV10 relaxation, perturbation theory with a field and Allen–Feldman sums in our DFT code (100 atoms): 472 s on 16 vCPUs (AMD EPYC)."]}